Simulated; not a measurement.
{"formula": "Sr2GdTaO6", "space_group": "C2/m", "property": "magnetic ground state among collinear orders", "method": {"name": "r²SCAN", "program": "dft", "known_error": "On compounds whose moments are Gd's in our tests, it told rightly whether a magnet has a net moment or is an antiferromagnet in 74 of 88, and gave a net moment to 14 of the 68 antiferromagnets. Its competing phases and elements may have used any of our builds. Put on one zero, their energies agreed within 0.13 meV per atom in nine of ten, but about one magnetic run in fifty ended in another state."}, "notes": ["The moments are spins alone, and a site's is that within a sphere whose radius is about 0.4 of its atom's shortest bond.", "The values with spin–orbit coupling rest on a further run, with no atom moved and the spins started along c. All the others leave it out.", "In a wide-gap oxide of Ti, V, Nb, Ta, Mo or W, the gap in r²SCAN is typically 0 to 15% below the measured edge of absorption, by our tests."], "caution": "Some of these results are doubtful; see the notes after them.", "structure": {"cell": {"a": 10.093, "b": 5.884, "c": 5.915, "beta": 124.88}, "sites": [["Sr", "4i", 0.2475, 0, 0.7325], ["Gd", "2a", 0, 0, 0], ["Ta", "2d", 0, 0.5, 0.5], ["O", "4i", 0.2693, 0, 0.1754], ["O", "8j", 0.0529, 0.2631, 0.3221]], "relaxed_in": "r²SCAN", "starting_structure": "a calculated one from the Open Quantum Materials Database"}, "values": {"magnetic_order": "ferromagnetic", "kind_of_order_is_decided_in_this_method": false, "net_moment_μB_per_formula_unit": 7.0, "magnetisation_T": 0.57, "site_moments_μB": {"Gd": 6.84}, "with_spin_orbit": {"sizes_of_spin_moments_μB": {"Gd": 6.81}, "net_spin_moment_μB_per_formula_unit": 6.97}, "without_it_on_the_same_k_points": {"sizes_of_spin_moments_μB": {"Gd": 6.84}, "net_spin_moment_μB_per_formula_unit": 7.0}}, "ground_state": {"method": "r²SCAN", "program": "dft", "energy_above_hull_meV_per_atom": 10}, "notes_on_the_results": {"notes": ["The lowest orders that were compared lie within 1 meV per magnetic atom of each other, so in this method the crystal would order only below about 10 K, if at all, unless other pairs of spins couple more strongly.", "The crystal lies 10 meV per atom above another structure of this formula, one from the Materials Project in space group P2_1/c.", "The magnetic order is undecided, since the lowest states are too close to rank with confidence. One of them has opposed spins and no net moment, and the values are for another.", "This is the lowest state found from six collinear starts. With the full k-points, and relaxed only where that promised a gain, the best other state, in which the share of Gd–Gd pairs that are opposed is all at 5.84 Å and 1/3 at 5.91 Å, lies within 0.1 meV per Gd of it. The gap depends on the order: in r²SCAN and on the same k-points, another state, with opposed spins and no net moment, has a gap that is 0.18 eV wider."]}}